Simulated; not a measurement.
{"formula": "CaS", "space_group": "Fm-3m", "property": "point defect", "of": {"defect": "S vacancy"}, "method": {"name": "HSE06 supercell at one k-point, with the atoms held where r²SCAN left them after a search in PBEsol, and corrected for its size", "program": "VASP 6.6.1, with our DFT code for the band gap and the permittivities, and pydefect 0.10.1 for the correction", "known_error": "Seven anion vacancies' levels were 0.5 eV from measured ones on average."}, "notes": ["Charges from +2 to 0 were calculated, in a supercell of 54 atoms whose images lie 12.1 Å apart. There, at one mean-value k-point, away from Γ, VASP relaxed seven defect structures with PBEsol, and then, with r²SCAN, the best at each charge that the defect held. A relaxation stops, often at its first step in the second functional, once it is predicted to gain under 4 meV more in the first or 8 meV in the second, and that gain is counted. One that runs out of steps may have up to 50 meV left. The size correction (after Kumagai and Oba) uses a static permittivity of 10.8.", "The remaining notes are on the crystal's structure and ground state.", "The gap in r²SCAN is typically 20 to 30% too narrow, by our tests."], "caution": "Some of these results are doubtful; see the notes after them.", "values": {"host_band_gap_eV": 3.42, "stable_charges": [2, 1, 0], "further_charges_may_be_stable": true, "transition_levels": [{"charges": "+2/+1", "above_valence_band_eV": 1.62, "below_conduction_band_eV": 1.79}, {"charges": "+1/0", "above_valence_band_eV": 2.76, "below_conduction_band_eV": 0.66}]}, "structure": {"cell": {"a": 5.696}, "sites": [["Ca", "4a", 0, 0, 0], ["S", "4b", 0.5, 0.5, 0.5]], "relaxed_in": "r²SCAN", "starting_structure": "a measured one from the Crystallography Open Database"}, "ground_state": {"method": "r²SCAN", "program": "our DFT code", "energy_above_hull_meV_per_atom": 0, "magnetic_order": "none"}, "notes_on_the_results": {"notes": ["VASP then ran HSE06 on three of the defect's structures and on the perfect cell, with the atoms held. Those are the states that were stable in r²SCAN or might become so, and the hybrid hasn't tested any other charge. The valence-band top is the perfect cell's highest level, moved by r²SCAN's step from its k-point to the true top, and the gap of 3.4 eV is HSE06's by our DFT code.", "As the Fermi level rises through the gap, the defect's charge goes from +2 to +1, then 0. (+2/+1) lies 1.62 eV above the valence-band top and 1.79 eV below the conduction-band bottom. (+1/0) lies 2.76 eV above the valence-band top and 0.66 eV below the conduction-band bottom. No negative state was found to be stable in the gap.", "Counting from the valence-band top, the study from r²SCAN's energies, in the same gap, has (+2/+1) at 1.57 eV; (+1/0) at 2.79 eV.", "At a charge of +2, its 6 nearest Ca (at first 2.85 Å away) move about 0.2 Å outwards. At a charge of +1, with one unpaired electron and 66% of the atoms' spin on six Ca, its 6 nearest Ca (at first 2.85 Å away) move about 0.1 Å outwards. At a charge of 0, its 6 nearest Ca (at first 2.85 Å away) move about 0.05 Å inwards.", "No run was made at a negative charge, since the search stops where PBEsol shows no level of the defect's own for more electrons, so such a state isn't ruled out.", "HSE06 often makes so wide a gap too narrow, by a few tenths of an eV or, in the widest, by over 2 eV, so levels may lie further from one edge or both than is given, and one just inside the true gap may be missed."]}, "run_times": {"this_property": ["Our DFT code, r²SCAN single point (2 atoms, 6×6×6 k-mesh): 4 s on 4 vCPUs (AMD EPYC).", "Our DFT code, HSE06 single point (2 atoms, 6×6×6 k-mesh): 4 s on 16 vCPUs (AMD EPYC).", "Our DFT code, r²SCAN single point with band energies (2 atoms, 7×7×7 k-mesh, bands at 4 k-points): 4 s on 4 vCPUs (AMD EPYC).", "Our DFT code, r²SCAN DFPT Γ-point phonons, permittivity and Born charges with their ground state (2 atoms, 6×6×6 k-mesh, further k-points of its own for the field's response): 8 s on 4 vCPUs (AMD EPYC).", "pydefect, finite-size charge corrections, 8 runs: 2 to 3 s each on 4 vCPUs, summing to 20 s.", "Its runs, timed or not, include those on the perfect crystal, and the semilocal search for the defect's structures."]}}